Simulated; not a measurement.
{"formula": "TiNiPb", "space_group": "F-43m", "property": "relaxed structure and formation energy", "method": {"name": "r²SCAN", "program": "dft", "known_error": "On alloys and other crystals with few anions or none in our tests, it missed measured formation enthalpies by 0.05 eV per atom and volumes by 1.5% on average. Its competing phases and elements may have used any of our builds. Put on one zero, their energies agreed within 0.13 meV per atom in nine of ten, but about one magnetic run in fifty ended in another state."}, "notes": ["A learned potential took the relaxation's first steps, and DFT finished it. No distortion of lower symmetry was looked for, except any that an order of spins or orbitals brings, so the crystal may be unstable against one.", "The values with spin–orbit coupling rest on a further run, with no atom moved. All the others leave it out.", "The hull is built from a list of measured and predicted phases of these elements, in the same method. Most of those were relaxed by a learned potential and then loosely by DFT, which in a few left the potential's cell as it was.", "In our tests the cohesive energies of 22 transition metals missed by 0.4 eV per atom on average, and a compound carries its elements' errors in proportion.", "Without spin–orbit coupling, which lowers free atoms of Tl, Pb, Bi and Po, the cohesive energy is too high.", "The formation energy is relative to ω-Ti (lower in r²SCAN than its usual form), ferromagnetic fcc Ni and fcc Pb.", "Our list of phases has no other structure of this formula, so none was compared.", "Without spin–orbit coupling, the gap in r²SCAN of a compound of Pb, Bi or Po can be far wider than the real one, as it is in PbTe and Bi₂Te₃."], "caution": "Some of these results are doubtful; see the notes after them.", "values": {"formation_energy_eV_per_atom": -0.297, "energy_above_hull_meV_per_atom": 0, "cohesive_energy_eV_per_atom": 4.35, "band_gap_eV": 0.41, "gap_is_direct": false, "least_direct_gap_eV": 1.23, "density_g_per_cm3": 9.64, "volume_Å3_per_atom": 18.01, "magnetic_order": "none", "formation_energy_with_spin_orbit_eV_per_atom": -0.3, "band_gap_with_spin_orbit_eV": 0.41, "least_direct_gap_with_spin_orbit_eV": 1.15, "dimensions_of_bonding": 3, "is_polar": false, "nearest_neighbours_Å": {"Ni–Pb": 2.6, "Ti–Ni": 2.6}, "neighbours": {"Ti": "4 Ni at 2.60 Å and 6 Pb at 3.00 Å", "Ni": "4 Ti at 2.60 Å and 4 Pb at 2.60 Å", "Pb": "4 Ni at 2.60 Å and 6 Ti at 3.00 Å"}, "lowest_mixture_of_other_formulas": [{"formula": "TiNi", "space_group": "Cmcm", "share_of_atoms": 0.667, "formation_energy_eV_per_atom": -0.4, "structure_is_from": "the Materials Project"}, {"formula": "Pb", "share_of_atoms": 0.333}], "energy_above_that_mixture_meV_per_atom": -31}, "structure": {"cell": {"a": 6.001}, "sites": [["Ti", "4a", 0, 0, 0], ["Ni", "4c", 0.25, 0.25, 0.25], ["Pb", "4b", 0.5, 0.5, 0.5]], "relaxed_in": "r²SCAN", "before_relaxation": {"source": "a calculated one from the Alexandria database", "space_group": "F-43m", "cell": {"a": 6.057}, "sites": [["Ti", "4a", 0, 0, 0], ["Ni", "4c", 0.25, 0.25, 0.25], ["Pb", "4b", 0.5, 0.5, 0.5]]}}, "notes_on_the_results": {"notes": ["With a gap as narrow as this crystal's, r²SCAN can put the wrong valley lowest, as it does in Ge.", "The relaxed crystal is itself among the listed phases, one built by analogy with a form of TiNiSn.", "No moments survive from a start with parallel spins.", "The band gap is indirect, from Γ to X. The least direct gap lies at a point near k = (0.26, 0.15, 0). Here k is in the reciprocal axes of the conventional cell."]}, "run_times": {"relaxation_and_ground_state": ["The learned potential PET-OMat, first guess at the structure, which DFT may not use (3 atoms): 10 s on 4 vCPUs (AMD EPYC).", "r²SCAN single point, 4 runs (3 atoms): from 3 s (864 k-points) to 5 s (6×6×6 k-mesh, spin-polarised) on 4 vCPUs, summing to 16 s.", "r²SCAN relaxation (3 atoms, 7×7×7 k-mesh, 4 steps): 4 s on 4 vCPUs (Intel Xeon).", "r²SCAN single point with band energies, 3 runs (3 atoms, 432 k-points): from 3 s (bands at 10 k-points) to 4 s (bands at 21 k-points) on 4 vCPUs, summing to 11 s.", "r²SCAN+SOC single point with band energies (3 atoms, 6×6×6 k-mesh, bands at 10 k-points): 5 s on 4 vCPUs (Intel Xeon).", "Together these used 3.1 vCPU-minutes."]}}